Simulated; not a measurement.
{"formula": "NpRh2Ge2", "space_group": "I4/mmm", "property": "surface energy and work function", "of": {"face": "(0 0 1)", "terminations": ["Np, with Ge at 1.30 Å beneath it as cut", "Ge, with 2 Rh at 1.32 Å beneath it as cut"]}, "method": {"name": "r²SCAN on a slab", "program": "dft", "known_error": "In our r²SCAN tests on four faces of Fe and Ni, work functions were 0.25 to 1.0 eV too low, and Fe's mean surface energy matched measurement; other magnets' are untested."}, "notes": ["The slab was started in the crystal's magnetic order, and no other was tried at the face.", "Its f electrons can settle in other orbitals than the crystal's, which isn't checked directly. In our tests that moved a metal's surface energy by about 0.1 J/m², and made an oxide's far too high.", "The surface stress is rough: in our test on one face of a metal, it went from 0.8 to 1.9 N/m with the mesh and the thickness.", "The moments are sizes, for each element's outermost atoms, however deep those lie. Each is within a sphere whose radius is about 0.4 of its atom's shortest bond, so a change in that bond at the face changes the value by that alone.", "The cut breaks 23.4 Np–Ge (3.19 to 3.21 Å), 23.4 Np–Rh (3.33 to 3.34 Å) and 5.9 Ge–Ge (2.60 Å) bonds per nm², for the two new faces together.", "The slab's two sides differ, so its energy and stress are their means, and any pair of numbers is in the order of the terminations.", "The slab is bare and stoichiometric. A learned potential (PET-OMat) chose its cut and starting positions, from which r²SCAN relaxed it, with its middle held. A reconstruction may have been missed, and no other thickness was tried.", "The values leave out spin–orbit coupling.", "The remaining notes are on the crystal's structure and ground state.", "A partly filled 5f shell has several states in r²SCAN, and a calculation can end in one that is up to 0.1 eV per atom above the lowest, with another gap and another ranking of the magnetic orders. In our tests, r²SCAN's volumes for metals with moments on uranium, plutonium or americium ran from 6% too small to 15% too large.", "The ground state's moments on neptunium are the spins alone, without the orbital moments that spin–orbit coupling brings. The real moments on neptunium, and their order, may be quite different, and in many such metals they vanish.", "DFT can miss strong correlation in the 5f bands of neptunium, so the real states at the Fermi level may be quite different.", "r²SCAN can give a metal moments that are too large, or that the real one lacks, and can choose the wrong order."], "caution": "Some of these results are doubtful; see the notes after them.", "structure": {"cell": {"a": 4.133, "c": 10.483}, "sites": [["Np", "2a", 0, 0, 0], ["Rh", "4d", 0, 0.5, 0.25], ["Ge", "4e", 0, 0, 0.3762]], "relaxed_in": "r²SCAN", "starting_structure": "a calculated one from the Materials Project", "slab": {"atoms": 20, "thickness_A": 10.5, "surface_cell": {"a": 4.14, "b": 8.26, "gamma": 90.0}}}, "values": {"mean_surface_energy_J_per_m2": 1.31, "work_function_eV": [2.67, 4.6], "mean_tensile_surface_stress_averaged_over_directions_N_per_m": 0.2, "outer_atoms_move_out_from_slab_middle_A": [{"Np": -0.38}, {"Ge": -0.12}], "moment_within_spheres_of_topmost_atoms_μB": [{"Np": 3.75}, {"Np": 3.81}], "their_moment_within_spheres_in_the_crystal_μB": [{"Np": 3.82}, {"Np": 3.82}]}, "ground_state": {"method": "r²SCAN", "program": "dft", "energy_above_hull_meV_per_atom": 0, "magnetic_order": "ferromagnetic", "kind_of_order_is_decided_in_this_method": false}, "notes_on_the_results": {"notes": ["The final run leaves forces of up to 0.24 eV/Å, so the slab isn't fully relaxed.", "The remaining notes are on the crystal's structure and ground state.", "The magnetic order is undecided, since an order that lay near or below parallel spins in rougher runs has no final run on this structure."]}, "run_times": {"this_property": ["The learned potential PET-OMat, first guess at the structure, which DFT may not use (10 atoms): 10 s on 4 vCPUs (AMD EPYC).", "The learned potential PET-OMat, screening and relaxations of candidate slabs, 3 runs (at most 96 atoms): from 51 s (1 face) to 3.3 min (12 faces) on 16 vCPUs (AMD EPYC), summing to 5.4 min.", "r²SCAN relaxation in a fixed cell, with its SCF unconverged, 5 runs (spin-polarised, cell with vacuum): from 8.3 min (20 atoms, 45 k-points) to 1.8 h (40 atoms, 36 k-points, 3 steps) on 16 vCPUs (AMD EPYC), summing to 3.9 h.", "r²SCAN relaxation in a fixed cell, 3 runs (spin-polarised, cell with vacuum): from 18 min (20 atoms, 45 k-points, 4 steps) to 2.7 h (40 atoms, 27 k-points, 5 steps) on 32 vCPUs (AMD EPYC), summing to 3.9 h.", "r²SCAN relaxation in a fixed cell (20 atoms, 81 k-points, spin-polarised, cell with vacuum, 7 steps): 27 min on 16 vCPUs (AMD EPYC).", "r²SCAN single point, 2 runs (spin-polarised, cell with vacuum): 7.4 min (20 atoms, 98 k-points) and 68 min (40 atoms, 56 k-points) on 16 vCPUs (AMD EPYC).", "r²SCAN single point, 5 runs (spin-polarised): from 29 min (10 atoms, 1,274 k-points) to 77 min (20 atoms, 196 k-points, cell with vacuum) on 32 vCPUs (Intel Xeon), summing to 4.4 h.", "r²SCAN single point, with its SCF unconverged, 5 runs (spin-polarised): from 15 min (10 atoms, 1,764 k-points) to 27 min (20 atoms, 196 k-points, cell with vacuum) on 16 vCPUs (AMD EPYC), summing to 91 min.", "r²SCAN single point, with its SCF unconverged, 2 runs (20 atoms, 728 k-points, spin-polarised): 23 to 51 min each on 32 vCPUs (AMD EPYC).", "r²SCAN single point, out of memory (20 atoms, 728 k-points, spin-polarised): 5 s on 32 vCPUs (AMD EPYC).", "r²SCAN relaxation in a fixed cell, out of memory (40 atoms, 36 k-points, spin-polarised, cell with vacuum): 5 s on 32 vCPUs (AMD EPYC).", "Together these used 422 vCPU-hours.", "These runs were for 5 cuts of its faces together."]}}